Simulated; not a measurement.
{"formula": "C4H5LiO6", "space_group": "P2_1", "property": "relaxed structure and formation energy", "method": {"name": "r²SCAN+rVV10", "program": "dft", "known_error": "On molecular and organic crystals with hydrogen in our tests, none with a Hubbard U, it put 14 formation energies 0.1 eV per atom below their measured enthalpies, and made volumes 5% too small, on average. Its competing phases and elements may have used one too. Put on one zero, their energies agreed within 0.13 meV per atom in nine of ten, but about one magnetic run in fifty ended in another state."}, "notes": ["A learned potential took the relaxation's first steps, and DFT finished it. No distortion of lower symmetry was looked for, except any that an order of spins or orbitals brings, so the crystal may be unstable against one.", "The hull is built from a list of measured and predicted phases of these elements, in the same method. Most of those were relaxed by a learned potential and then loosely by DFT, which in a few left the potential's cell as it was.", "The formation energy leaves out zero-point energy, which matters with so much hydrogen.", "An organic compound can lie far above the hull and still keep, since its bonds change only over high barriers.", "The groups are judged by their atoms' distances, and leave out bonds to metals.", "A label such as H1 counts that element's sites, in the structure's order.", "The formation energy is relative to bcc Li, H₂ molecules, graphite and O₂ molecules.", "Our list of phases has no other structure of this formula, so none was compared.", "The gap in r²SCAN+rVV10 is typically 20 to 30% too narrow, by our tests."], "structure": {"cell": {"a": 5.027, "b": 8.22, "c": 7.407, "beta": 107.7}, "sites": [["Li", "2a", 0.0507, 0, 0.1601], ["H", "2a", 0.0974, 0.2969, 0.1384], ["H", "2a", 0.1414, 0.1765, 0.8701], ["H", "2a", 0.339, 0.7375, 0.6961], ["H", "2a", 0.3904, 0.3762, 0.6383], ["H", "2a", 0.4231, 0.031, 0.7412], ["C", "2a", 0.0151, 0.3651, 0.4764], ["C", "2a", 0.1737, 0.8143, 0.7177], ["C", "2a", 0.3021, 0.9704, 0.8224], ["C", "2a", 0.4992, 0.9221, 0.0161], ["O", "2a", 0.037, 0.7264, 0.8263], ["O", "2a", 0.0756, 0.065, 0.8373], ["O", "2a", 0.0852, 0.9346, 0.414], ["O", "2a", 0.2705, 0.3585, 0.9807], ["O", "2a", 0.2801, 0.3319, 0.5095], ["O", "2a", 0.4227, 0.9458, 0.1601]], "relaxed_in": "r²SCAN+rVV10", "before_relaxation": {"source": "a measured one from the Crystallography Open Database", "space_group": "P2_1", "cell": {"a": 5.064, "b": 8.33, "c": 7.447, "beta": 107.58}, "sites": [["Li", "2a", 0.0495, 0, 0.1615], ["H", "2a", 0.083, 0.2852, 0.144], ["H", "2a", 0.136, 0.1622, 0.862], ["H", "2a", 0.313, 0.7432, 0.701], ["H", "2a", 0.381, 0.3652, 0.624], ["H", "2a", 0.416, 0.0242, 0.757], ["C", "2a", 0.0143, 0.367, 0.4732], ["C", "2a", 0.1731, 0.815, 0.7198], ["C", "2a", 0.3023, 0.9667, 0.8267], ["C", "2a", 0.4971, 0.919, 0.0195], ["O", "2a", 0.0343, 0.7261, 0.8254], ["O", "2a", 0.0771, 0.0612, 0.8433], ["O", "2a", 0.0861, 0.9348, 0.4185], ["O", "2a", 0.2733, 0.358, 0.9775], ["O", "2a", 0.2773, 0.3346, 0.5053], ["O", "2a", 0.4194, 0.9421, 0.1618]]}}, "values": {"formation_energy_eV_per_atom": -1.018, "energy_above_hull_meV_per_atom": 132, "cohesive_energy_eV_per_atom": 4.85, "band_gap_eV": 5.01, "gap_is_direct": false, "least_direct_gap_eV": 5.06, "density_g_per_cm3": 1.78, "volume_Å3_per_atom": 9.11, "magnetic_order": "none", "covalent_groups_of_non_metals_per_formula_unit": {"C4H5O6": 1}, "dimensions_of_bonding": 3, "is_polar": true, "nearest_neighbours_Å": {"H–O": 0.98, "H–C": 1.09, "C–O": 1.22, "Li–O": 1.91}, "neighbours": {"Li": "5 O (4 at 1.91 to 2.01 and 1 at 2.49 Å) [distorted LiO₅ trigonal bipyramid]", "H1, H2 and H4": "1 O at 0.98 to 1.01 Å, facing 1 O at 1.61 to 1.73 Å (O–H···O 151 to 178°)", "H3 and H5": "1 C at 1.09 to 1.10 Å", "C1 and C4": "2 O at 1.22 to 1.31 Å (124 to 125° apart) and 1 C at 1.52 to 1.53 Å", "C2 and C3": "1 H at 1.09 to 1.10 Å, 1 O at 1.41 Å and 2 C at 1.52 to 1.54 Å", "O1": "1 H at 0.98 Å, 1 C at 1.41 Å and 1 Li at 1.92 Å", "O2": "1 H at 0.98 Å, 1 C at 1.41 Å and 1 Li at 2.49 Å", "O3, O4 and O6": "1 C at 1.22 to 1.26 Å and 1 Li at 1.91 to 2.01 Å", "O5": "1 H at 1.01 Å and 1 C at 1.31 Å"}, "shortest_distances_of_other_pairs_Å": {"Li–C": 2.73}, "lowest_mixture_of_other_formulas": [{"formula": "H2O", "space_group": "R-3", "share_of_atoms": 0.375, "formation_energy_eV_per_atom": -1.067, "structure_is_from": "the Materials Project"}, {"formula": "LiHCO3", "space_group": "P-1", "share_of_atoms": 0.375, "formation_energy_eV_per_atom": -1.654, "structure_is_by_analogy": true}, {"formula": "C", "share_of_atoms": 0.156}, {"formula": "CO2", "space_group": "Pa-3", "share_of_atoms": 0.094, "formation_energy_eV_per_atom": -1.384, "structure_is_from": "the Materials Project"}], "energy_above_that_mixture_meV_per_atom": 132}, "measured": ["Measured at 120 K: a = 5.064 Å, b = 8.330 Å, c = 7.447 Å and β = 107.58° (Yeung et al., Crystal Growth & Design, 2011; COD 4500162). The relaxed volume is 2.6% smaller. In the measured cell, the relaxed fractional coordinates put every atom but H within 0.05 Å of its measured place, and every H within 0.16 Å. A measured place of H is often rough, above all where it was found with X-rays, which hardly see H and put it too near the atom that it is bonded to.", "Measured: volume 9.36 Å³/atom (120 K, diffraction)."], "notes_on_the_results": {"notes": ["The relaxed crystal is itself among the listed phases, and the Materials Project or the COD lists a sample in its space group.", "No moments survive from a start with parallel spins.", "The band gap is indirect, from the zone-boundary point k = (0, 0, 0.5) to the zone-boundary point k = (0, 0.5, 0). The least direct gap lies at the zone-boundary point k = (0.5, 0, 0). Here k is in the reciprocal axes of the conventional cell."]}, "run_times": {"relaxation_and_ground_state": ["The learned potential PET-MAD, first guess at the structure, which DFT may not use (32 atoms): 13 s on 4 vCPUs (Intel Xeon).", "r²SCAN+rVV10 single point, 2 runs (32 atoms): 11 s (36 k-points, spin-polarised) and 15 s (144 k-points) on 16 vCPUs (AMD EPYC).", "r²SCAN+rVV10 relaxation (32 atoms, 36 k-points, 9 steps): 17 s on 16 vCPUs (AMD EPYC).", "r²SCAN+rVV10 single point with band energies, 2 runs (32 atoms, 36 k-points): 10 s (bands at 24 k-points) and 22 s (bands at 88 k-points) on 16 vCPUs (AMD EPYC).", "Together these used 21 vCPU-minutes."]}}